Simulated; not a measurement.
{"formula": "Pt3AuSb8", "space_group": "R-3", "property": "relaxed structure and formation energy", "method": {"name": "r²SCAN", "program": "dft", "known_error": "On compounds other than oxides and halides in our tests, it missed measured formation enthalpies by 0.06 eV per atom and volumes by 1.6% on average. Its competing phases and elements may have used any of our builds. Put on one zero, their energies agreed within 0.13 meV per atom in nine of ten, but about one magnetic run in fifty ended in another state."}, "notes": ["A learned potential took the relaxation's first steps, and DFT finished it. No distortion of lower symmetry was looked for, except any that an order of spins or orbitals brings, so the crystal may be unstable against one.", "The values with spin–orbit coupling rest on a further run, with no atom moved. All the others leave it out.", "The hull is built from a list of measured and predicted phases of these elements, in the same method. Most of those were relaxed by a learned potential and then loosely by DFT, which in a few left the potential's cell as it was.", "In our tests the cohesive energies of 22 transition metals missed by 0.4 eV per atom on average, and a compound carries its elements' errors in proportion.", "The states at the Fermi level are averaged over about 0.1 eV.", "A label such as Sb1 counts that element's sites, in the structure's order.", "The formation energy is relative to fcc Pt, fcc Au and rhombohedral Sb.", "Our list of phases has no other structure of this formula, so none was compared."], "structure": {"cell": {"a": 9.274, "c": 11.38}, "sites": [["Pt", "9d", 0.5, 0, 0.5], ["Au", "3b", 0, 0, 0.5], ["Sb", "6c", 0, 0, 0.1246], ["Sb", "18f", 0.0004, 0.2562, 0.6276]], "relaxed_in": "r²SCAN", "before_relaxation": {"source": "a calculated one, made by putting other elements into a structure from the Materials Project or the Crystallography Open Database and relaxing it with the learned potential PET-OMat", "space_group": "R-3", "cell": {"a": 9.337, "c": 11.494}, "sites": [["Pt", "9d", 0.5, 0, 0.5], ["Au", "3b", 0, 0, 0.5], ["Sb", "6c", 0, 0, 0.1245], ["Sb", "18f", 0.0008, 0.2571, 0.6281]]}}, "values": {"formation_energy_eV_per_atom": -0.404, "energy_above_hull_meV_per_atom": 9, "cohesive_energy_eV_per_atom": 3.81, "band_gap_eV": 0.0, "states_at_fermi_level_per_eV_per_atom": 0.3, "unenhanced_sommerfeld_coefficient_mJ_per_K2_per_mol_of_atoms": 0.71, "density_g_per_cm3": 10.32, "volume_Å3_per_atom": 23.55, "magnetic_order": "none", "formation_energy_with_spin_orbit_eV_per_atom": -0.396, "band_gap_with_spin_orbit_eV": 0.0, "states_at_fermi_level_with_spin_orbit_per_eV_per_atom": 0.32, "dimensions_of_bonding": 3, "is_polar": false, "nearest_neighbours_Å": {"Pt–Sb": 2.69, "Au–Sb": 2.78}, "neighbours": {"Pt": "6 Sb (2 at 2.69, 2 at 2.70 and 2 at 2.72 Å) [octahedron, angles 84 to 96°]", "Au": "6 Sb at 2.78 Å [octahedron, angles 85 to 95°]", "Sb1": "3 Pt at 2.72 Å and 1 Sb at 2.84 Å", "Sb2": "2 Pt at 2.69 and 2.70 Å, 1 Au at 2.78 Å and 1 Sb at 2.83 Å"}, "lowest_mixture_of_other_formulas": [{"formula": "PtSb2", "space_group": "Pa-3", "share_of_atoms": 0.75, "formation_energy_eV_per_atom": -0.53, "structure_is_from": "the Materials Project"}, {"formula": "AuSb2", "space_group": "Pa-3", "share_of_atoms": 0.25, "formation_energy_eV_per_atom": -0.059, "structure_is_from": "the Materials Project"}], "energy_above_that_mixture_meV_per_atom": 9}, "notes_on_the_results": {"notes": ["The relaxed crystal is itself among the listed phases, one built by analogy with a form of Pd₃AuSb₈.", "No lower state came from starting with parallel spins."]}, "run_times": {"relaxation_and_ground_state": ["The learned potential PET-MAD, first guess at the structure, which DFT may not use (12 atoms): 13 s on 4 vCPUs (Intel Xeon).", "r²SCAN single point, 4 runs (12 atoms): from 18 s (32 k-points, spin-polarised) to 42 s (108 k-points, spin-polarised, light settings) on 4 vCPUs (Intel Xeon), summing to 1.8 min.", "r²SCAN single point (12 atoms, 324 k-points): 9 s on 16 vCPUs (AMD EPYC).", "r²SCAN relaxation (12 atoms, 128 k-points, 6 steps): 10 s on 16 vCPUs (AMD EPYC).", "r²SCAN single point with band energies (12 atoms, 196 k-points, bands at 136 k-points): 14 s on 16 vCPUs (AMD EPYC).", "r²SCAN single point with density of states (12 atoms, 81 k-points, 648-point k-mesh for the density of states): 16 s on 16 vCPUs (Intel Xeon).", "r²SCAN+SOC single point with density of states (12 atoms, 81 k-points, 648-point k-mesh for the density of states): 39 s on 16 vCPUs (Intel Xeon).", "Together these used 32 vCPU-minutes."]}}